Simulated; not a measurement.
{"formula": "CsEuMnO3", "space_group": "Cmcm", "property": "Bader charges", "method": {"name": "r²SCAN+U (U = 1.7 eV on Mn), with Bader's analysis of the density", "program": "our DFT code", "known_error": "In our tests on over 100 crystals, our DFT code's and VASP's mean charges of an element differed by 0.01 e in the median, and by about 0.3 e at most, in perchlorates, where our DFT code's match a calculation with all the electrons."}, "notes": ["A Bader charge is not an oxidation state: in a salt it's usually smaller, and in an alloy it also counts how the atoms share the space.", "Our own script averages the atoms' charges, and gives any maximum of the density on a bond between two like atoms of a non-metal or metalloid to those atoms.", "The remaining notes are on the crystal's structure and ground state.", "r²SCAN puts Eu's filled 4f levels too high, which narrows the gap of a compound of divalent Eu or closes it, and its volume can be 5% too small. It also binds trivalent Eu too weakly, by about 0.6 eV for each Eu atom beyond its usual error, in our test against measurement.", "Beside the open 4f shell of trivalent Ce, Eu or Yb, the gap in r²SCAN+U usually opens at the 4f levels, and was 4 to 8 times too narrow in our tests on five oxides.", "r²SCAN+U can choose the wrong magnetic order, or give one to a crystal that really has none."], "caution": "The crystal's structure or ground state is in some doubt; see the notes after the results.", "structure": {"cell": {"a": 3.674, "b": 13.323, "c": 9.597}, "sites": [["Cs", "4c", 0, 0.2778, 0.25], ["Eu", "4a", 0, 0, 0], ["Mn", "4c", 0, 0.552, 0.25], ["O", "4c", 0, 0.9749, 0.25], ["O", "8f", 0, 0.3973, 0.5597]], "relaxed_in": "r²SCAN+U (U = 1.7 eV on Mn)", "starting_structure": "a calculated one from the Open Quantum Materials Database"}, "values": {"mean_charges_e": {"Cs": 0.83, "Eu": 1.93, "Mn": 1.39, "O": -1.38}, "mean_basin_volumes_Å3": {"Cs": 36.0, "Eu": 16.3, "Mn": 11.6, "O": 17.8}}, "ground_state": {"method": "r²SCAN+U", "program": "our DFT code", "energy_above_hull_meV_per_atom": 58, "magnetic_order": "antiferromagnetic"}, "notes_on_the_results": {"notes": ["The remaining notes are on the crystal's structure and ground state.", "Its Eu has a moment of about 6 μB, which marks it as trivalent, or nearly so. The real trivalent ion has no moment in its ground state, since its orbital moment, which is left out here, cancels its spin. r²SCAN+U also puts its one empty majority-spin 4f level at or just above the Fermi level, which closes any real gap or makes it far too narrow.", "In its magnetic order, a distortion shifts atoms by up to 0.02 Å, which is averaged out in the structure that is given."]}, "run_times": {"this_property": ["Our DFT code, r²SCAN+U single point with Bader charges (24 atoms, 90 k-points, spin-polarised): 84 s on 16 vCPUs (Intel Xeon)."]}}